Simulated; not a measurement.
{"formula": "Ba2GdNbO6", "space_group": "Fm-3m", "property": "band gap", "method": {"name": "HSE06, without phonons or spin–orbit coupling", "program": "dft"}, "notes": ["HSE06 with spin–orbit coupling isn't set up here for magnets.", "The remaining notes are on the crystal's structure and ground state.", "A measured crystal that otherwise matches it is reported with a distortion to a lower symmetry, which the calculated one lacks.", "r²SCAN can choose the wrong magnetic order, or give one to a crystal that really has none."], "caution": "The crystal's structure or ground state is in some doubt; see the notes after the results.", "structure": {"cell": {"a": 8.521}, "sites": [["Ba", "8c", 0.25, 0.25, 0.25], ["Gd", "4a", 0, 0, 0], ["Nb", "4b", 0.5, 0.5, 0.5], ["O", "24e", 0.2659, 0, 0]], "relaxed_in": "r²SCAN", "starting_structure": "a calculated one from the Materials Project"}, "values": {"band_gap_eV": 4.43, "gap_type": "direct", "valence_top_at": "Γ", "conduction_bottom_at": "Γ", "least_direct_gap_eV": 4.43, "band_gap_with_spin_orbit_eV": null}, "ground_state": {"method": "r²SCAN", "program": "dft", "energy_above_hull_meV_per_atom": 5, "band_gap_eV": 3.34, "magnetic_order": "ferromagnetic", "kind_of_order_is_decided_in_this_method": false}, "notes_on_the_results": {"notes": ["Both edges belong to the majority spin.", "The remaining notes are on the crystal's structure and ground state.", "The crystal lies 5 meV per atom above another structure of this formula, a measured one (COD 1528500) in space group I4/m.", "The magnetic order is undecided, since the lowest states are too close to rank with confidence.", "The gap depends on the order: in r²SCAN and on the same k-points, another state, with opposed spins and no net moment, has a gap that is 0.23 eV wider."], "on_the_method": {"known_error": "In our tests on 35 oxides of early transition metals to which it gave over 4 eV, HSE06's gap was always wider than the measured one, mostly an edge of absorption, by 1.0 eV on average."}}, "run_times": {"this_property": ["HSE06 single point with band energies (10 atoms, 3×3×3 k-mesh, bands at 3 k-points, spin-polarised): 17 s on 16 vCPUs (AMD EPYC)."]}}